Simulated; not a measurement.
{"formula": "Tl5Hg2I4Br5", "space_group": "I4/mcm", "property": "electric field gradients and quadrupole couplings", "method": {"name": "r²SCAN+rVV10", "program": "dft", "known_error": "These runs use's own PAW data, which differ from the ground state's."}, "notes": ["The gradients are for atoms at rest. Vzz is the tensor's principal value of largest size. A coupling is the size of eQVzz/h, for the isotope's tabulated quadrupole moment Q (Stone, IAEA, INDC(NDS)-0833, 2021). A site's number counts its element's sites in the structure's order.", "Spin–orbit coupling is left out, which can move the gradients at and beside Tl, Hg and I. In our tests it moved some heavy elements' by next to nothing, and Bi's in Bi₂Se₃ by over half.", "The remaining notes are on the crystal's structure and ground state.", "Without spin–orbit coupling, the gap in r²SCAN+rVV10 of a halide of Tl or Pb is typically about 10% too narrow.", "With spin–orbit coupling a gap in r²SCAN+rVV10 is usually too narrow, so it needn't be nearer the real one than the gap without."], "caution": "The crystal's structure or ground state is in some doubt; see the notes after the results.", "values": {"sites": {"Tl1": {"Vzz_1e21_V_per_m2": 3.56, "asymmetry": 0.0}, "Tl2": {"Vzz_1e21_V_per_m2": -1.22, "asymmetry": 0.0}, "Tl3": {"Vzz_1e21_V_per_m2": -5.87, "asymmetry": 0.28}, "Hg": {"Vzz_1e21_V_per_m2": 20.1, "asymmetry": 0.61, "Vzz_axis": "at right angles to c", "isotope": "201Hg", "quadrupole_coupling_size_MHz": 188, "highest_NQR_line_MHz": 99.5}, "I": {"Vzz_1e21_V_per_m2": 51.4, "asymmetry": 0.36, "isotope": "127I", "quadrupole_coupling_size_MHz": 855, "highest_NQR_line_MHz": 250}, "Br1": {"Vzz_1e21_V_per_m2": 3.07, "asymmetry": 0.0, "isotope": "79Br", "quadrupole_coupling_size_MHz": 22.9, "highest_NQR_line_MHz": 11.4}, "Br2": {"Vzz_1e21_V_per_m2": 19.7, "asymmetry": 0.27, "isotope": "79Br", "quadrupole_coupling_size_MHz": 147, "highest_NQR_line_MHz": 74.2}}}, "structure": {"cell": {"a": 8.524, "c": 30.334}, "sites": [["Tl", "4a", 0, 0, 0.25], ["Tl", "8f", 0, 0, 0.1084], ["Tl", "8h", 0.148, 0.648, 0], ["Hg", "8g", 0, 0.5, 0.1408], ["I", "16l", 0.1927, 0.6927, 0.1891], ["Br", "4c", 0, 0, 0], ["Br", "16l", 0.1583, 0.6583, 0.425]], "relaxed_in": "r²SCAN+rVV10", "starting_structure": "a measured one from the Crystallography Open Database"}, "ground_state": {"method": "r²SCAN+rVV10", "program": "dft", "energy_above_hull_meV_per_atom": 0, "magnetic_order": "none"}, "notes_on_the_results": {"notes": ["We haven't compared a gradient at Tl1, Tl2, Tl3 and Hg with measurement, so the known error doesn't cover it.", "The remaining notes are on the crystal's structure and ground state.", "The ground state's band edges weren't searched for again with spin–orbit coupling, so its gap with that may be too wide."]}, "run_times": {"this_property": ["r²SCAN+rVV10 single point with electric field gradients (32 atoms, 36 k-points): 1.7 min on 4 vCPUs (Intel Xeon)."]}}